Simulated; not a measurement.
{"formula": "NaInSnCl4", "space_group": "P2_1/m", "property": "Bader charges", "method": {"name": "r²SCAN+rVV10, with Bader's analysis of the density", "program": "our DFT code", "known_error": "In our tests on over 100 crystals, our DFT code's and VASP's mean charges of an element differed by 0.01 e in the median, and by about 0.3 e at most, in perchlorates, where our DFT code's match a calculation with all the electrons."}, "notes": ["Sites are numbered by element in the order of the structure's list, and are given only where an element's atoms differ by 0.05 e or more.", "A Bader charge is not an oxidation state: in a salt it's usually smaller, and in an alloy it also counts how the atoms share the space.", "Our own script averages the atoms' charges, and gives any maximum of the density on a bond between two like atoms of a non-metal or metalloid to those atoms.", "The values leave out spin–orbit coupling.", "The remaining notes are on the crystal's structure and ground state.", "The gap of a halide in r²SCAN+rVV10 is typically 25 to 35% too narrow, by our tests."], "structure": {"cell": {"a": 8.191, "b": 6.779, "c": 8.036, "beta": 106.78}, "sites": [["Na", "2e", 0.1985, 0.25, 0.1907], ["In", "2e", 0.4995, 0.25, 0.7926], ["Sn", "2e", 0.0213, 0.25, 0.7047], ["Cl", "2e", 0.4913, 0.25, 0.1279], ["Cl", "2e", 0.883, 0.25, 0.967], ["Cl", "4f", 0.1957, 0.5018, 0.445]], "relaxed_in": "r²SCAN+rVV10", "starting_structure": "a calculated one from the Alexandria database"}, "values": {"mean_charges_e": {"Na": 0.88, "In": 0.78, "Sn": 1.25, "Cl": -0.73}, "charges_of_unlike_sites_e": {"Cl1": -0.77, "Cl2": -0.75, "Cl3": -0.69}, "mean_basin_volumes_Å3": {"Na": 9.8, "In": 33.1, "Sn": 28.0, "Cl": 34.6}}, "ground_state": {"method": "r²SCAN+rVV10", "program": "our DFT code", "energy_above_hull_meV_per_atom": 128, "magnetic_order": "none"}, "notes_on_the_results": {"notes": ["The basins leave out 2% of the cell, where the density is under 0.001 electrons per bohr³."]}, "run_times": {"this_property": ["Our DFT code, r²SCAN+rVV10 single point with Bader charges (14 atoms, 90 k-points): 8 s on 16 vCPUs (AMD EPYC)."]}}